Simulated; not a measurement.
{"property": "how strain changes a point defect's energies", "host": "orthorhombic NiSi", "formula": "NiSi", "defect": "Ni on a site of Si", "symbol": "Ni_Si", "method": "Plane-wave PAW DFT, in a supercell of 96 sites with 4×4×4 k-points, Methfessel–Paxton smearing of 0.2 eV and the defect's own symmetry, at 0 K and without vibrations, dispersion or spin–orbit coupling. It started on that site and was rattled and relaxed, and no other site was searched. PBEsol relaxed the atoms to 0.005 eV/Å without strain, and to 0.01 at each strain of the series. r²SCAN and RPBE each moved the atoms again, without strain. Each method has its own lattice and elastic constants, and its cutoff's middle is 390 eV in PBEsol, 570 eV in r²SCAN and 390 eV in RPBE. Each relaxed cell was searched for lower electronic states of that symmetry. A strained one starts from the unstrained structure and magnetic order, so another form may come lower under strain. Dipoles come from the stress less the perfect supercell's, averaged over the defect's own symmetry.", "known_error": "On about 4×4×4 k-points the main method (PBEsol, or RPBE in Fe, Co and Ni) missed 63 measured volumes of solutes and vacancies in elemental metals by just over 25% of their mean size on average, with every clear sign right, which narrowly fails a mark that was set beforehand. It was worst in iron and for both vacancies that were checked, whose contractions came out about twice the measured ones. No compound was checked. The series' departures from straight lines depend on the k-mesh, and are unsure.", "definitions": "Strain and stress are positive in tension. The conventional cell's a lies along x and its b in the plane of x and y, and tensors are listed as xx, yy, zz, yz, xz and xy. The elastic dipole is minus the formation energy's slope in the strain, with the atoms' chemical potentials fixed. The relaxation volume is that energy's slope in the pressure, where 1 Å³ is 6.24 meV/GPa. It's the crystal's change of volume at a fixed number of sites. An atom's listed neighbours are only its nearest, and may leave out bonds that are over about a tenth longer. Under biaxial strain the crystal is a film on the named plane with a free face, and under uniaxial stress a bar along the named direction with free sides, both by linear elasticity.", "notes": ["In this host the slopes under biaxial strain or uniaxial stress depend on the k-mesh, and are rough. In four repeats on a finer k-mesh in this host, a slope under biaxial strain or uniaxial stress moved by 12 to 43% of its record's largest."], "host_crystal": {"space_group": "Pnma", "a_b_c_Å": {"PBEsol": [5.099, 3.359, 5.511], "r²SCAN": [5.111, 3.345, 5.568], "RPBE": [5.213, 3.378, 5.667]}, "volume_per_atom_Å3": {"PBEsol": 11.8, "r²SCAN": 11.9, "RPBE": 12.48}, "bulk_modulus_GPa": {"PBEsol": 182, "r²SCAN": 179, "RPBE": 156}, "elastic_constants_in_PBEsol_GPa": {"C11": 294, "C12": 178, "C13": 100, "C22": 244, "C23": 165, "C33": 246, "C44": 119, "C55": 142, "C66": 141}}, "structure_in_PBEsol": {"point_group_within_0.04_Å": "m", "in_words": "One Ni has 2 Si at 2.39 Å and 6 Ni at 2.40 to 2.52 Å, and lies 0.16 Å from a site of Si, which in the perfect crystal has 6 neighbours at a mean 2.33 Å.", "nearest_atoms_Å": ["Ni 0.00 0.00 0.00", "Si -1.54 -1.58 -0.92", "Si -1.54 1.58 -0.92", "Ni -0.88 -1.82 1.30", "Ni -0.88 1.82 1.30", "Ni 1.86 0.00 -1.57", "Ni -0.72 0.00 -2.35", "Ni 1.76 1.74 0.50", "Ni 1.76 -1.74 0.50"]}, "Bader_charges_and_volumes_in_PBEsol": "Ni -0.12 e and 11.9 Å³; the perfect host's Ni -0.57 e and 12.2 Å³; the perfect host's Si +0.57 e and 11.4 Å³", "elastic_dipole_eV": {"PBEsol": [0.0, 0.0], "r²SCAN": [0.0, 0.0], "RPBE": [0.0, 0.0]}, "relaxation_volume_Å3": {"PBEsol": -1.3, "r²SCAN": -1.0, "RPBE": -0.5}, "agreement_of_the_methods": "Each of the defect's volumes and slopes has 3 methods. Of the 3 that aren't close to zero, they agree on every sign, and their range is a median 58% of the largest size. With PBEsol on 6×6×6 k-points, the relaxation volume of the defect is -1.2 Å³ against -1.3, which differs by 1% of the host's volume per atom. Its dipole's components change by up to 0.9 eV and its principal values by 0.9, of at most 4.0.", "series_in_PBEsol": {"hydrostatic_pressure": {"volume_change_%": [-1.5, 0.0, 1.5], "pressure_GPa": [2.82, 0.0, -2.63], "defect": {"change_in_formation_energy_meV": [-24, 0, 20], "mean_distance_from_Ni_to_its_2_nearest_Si_Å": [2.385, 2.387, 2.389]}}, "biaxial_strain_on_(0 0 1)": {"strain_%": [-2.0, -1.0, 0.0, 1.0, 2.0], "stress_GPa": [-6.68, -3.2, 0.0, 2.91, 5.59], "volume_change_per_unit_strain": 0.92, "defect": {"change_in_formation_energy_meV": [-247, -105, 0, 54, 74], "mean_distance_from_Ni_to_its_2_nearest_Si_Å": [2.318, 2.349, 2.387, 2.434, 2.491]}}, "uniaxial_stress_along_[1 0 0]": {"strain_%": [-1.0, 0.0, 1.0], "stress_GPa": [-1.74, 0.0, 1.46], "volume_change_per_unit_strain": 0.32, "defect": {"change_in_formation_energy_meV": [-3, 0, -12], "mean_distance_from_Ni_to_its_2_nearest_Si_Å": [2.387, 2.387, 2.389]}}}, "run_times": ["PBEsol relaxation, in the DFT code (96 atoms): 18 s on 32 vCPUs (AMD EPYC).", "PBEsol relaxation and search for lower states of the perfect supercell, in the DFT code, 2 runs (96 atoms): 40 to 69 s each on 32 vCPUs (AMD EPYC).", "PBEsol relaxation and search for lower states, in the DFT code, 2 runs (96 atoms): 127 to 260 s each on 32 vCPUs (AMD EPYC).", "PBEsol relaxations and searches for lower states under strain of the perfect supercell, in the DFT code, 3 runs (96 atoms): 86 to 167 s each on 32 vCPUs (AMD EPYC).", "PBEsol relaxations and searches for lower states under strain, in the DFT code, 3 runs (96 atoms): 252 to 489 s each on 32 vCPUs (AMD EPYC).", "r²SCAN relaxation and search for lower states of the perfect supercell, in the DFT code (96 atoms): 93 s on 32 vCPUs (AMD EPYC).", "r²SCAN relaxation and search for lower states, in the DFT code (96 atoms): 357 s on 32 vCPUs (AMD EPYC).", "RPBE relaxation and search for lower states of the perfect supercell, in the DFT code (96 atoms): 44 s on 32 vCPUs (AMD EPYC).", "RPBE relaxation and search for lower states, in the DFT code (96 atoms): 148 s on 32 vCPUs (AMD EPYC)."]}